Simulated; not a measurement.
{"formula": "RbH2PO4", "space_group": "I-42d", "property": "relaxed structure and ground state", "method": {"name": "LAK", "program": "VASP 6.6.1", "in_general": "The crystal is relaxed with density functional theory in VASP, a plane-wave PAW code, using LAK, a meta-GGA functional, with spin. DFT starts from a learned potential's guess (PET-MAD or PET-OMat) where that lies near the starting structure, and from the starting structure too where the guess goes far. A few collinear magnetic orders are tried wherever a moment survives, and the relaxation keeps the starting symmetry unless such an order lowers it. All this is at 0 K, for perfectly ordered crystals, without zero-point energy, spin–orbit coupling, a Hubbard U or long-range dispersion forces. VASP gives the energies, forces and stresses, and our own optimiser moves the atoms and the cell, with the stress corrected for the finite cutoff.", "caveats": ["In the real crystal, the H of each of the shortest hydrogen bonds lies in one of two places at random. Here it lies midway between them."]}, "structure": {"cell": {"a": 7.505, "c": 7.233}, "sites": [["Rb", "4a", 0, 0, 0], ["H", "8d", 0.3611, 0.25, 0.125], ["P", "4b", 0, 0, 0.5], ["O", "16e", 0.0901, 0.6431, 0.8713]], "relaxed_in": "LAK", "starting_structure": "a calculated one from the Materials Project", "before_relaxation": {"space_group": "I-42d", "cell": {"a": 7.63, "c": 7.481}, "sites": [["Rb", "4a", 0, 0, 0], ["H", "8d", 0.3651, 0.25, 0.125], ["P", "4b", 0, 0, 0.5], ["O", "16e", 0.0918, 0.6406, 0.8681]]}}, "values": {"volume_Å3_per_atom": 12.73, "density_g_per_cm3": 2.97, "formation_energy_eV_per_atom": -1.954, "band_gap_eV": 5.97, "least_direct_gap_eV": 6.01, "magnetic_order": "none"}, "notes_on_the_results": {"notes": ["Relaxed RbH₂PO₄: space group I-42d, 16 atoms in the primitive cell, 12.73 Å³ per atom, 2.97 g/cm³", "Neighbours: Rb has 8 O (4 at 2.92 and 4 at 3.02 Å). H has 2 O at 1.20 Å (177° apart). P has 4 O at 1.54 Å. O has 1 H at 1.20 Å, 1 P at 1.54 Å and 2 Rb at 2.92 and 3.02 Å.", "Formation energy: −1.954 eV per atom, from bcc Rb (space group Im-3m), H₂ molecules, black P (space group Cmce; measured enthalpies start from red P or else from white P, which lies higher) and O₂ molecules.", "Magnetism: no moments survive from a start with parallel spins.", "Band gap (LAK): 5.97 eV, indirect, from a point near k = (0.27, 0.27, 0) to Γ. The least direct gap is 6.01 eV, at Γ. Here k is in the reciprocal axes of the conventional cell."]}, "run_times": {"this_calculation": ["The learned potential PET-MAD, first guess at the structure, which DFT may not use (16 atoms): 11 s on 4 vCPUs (AMD EPYC).", "VASP, LAK single point, 2 runs (16 atoms): 98 s (3×3×3 k-mesh, spin-polarised, light settings) and 2.6 min (5×5×5 k-mesh) on 4 vCPUs (AMD EPYC).", "The learned potential PET-OMat, finite-difference Hessian to precondition DFT's relaxation (16 atoms): 13 s on 4 vCPUs (Intel Xeon).", "VASP, LAK relaxation (16 atoms, 3×3×3 k-mesh, 3 steps): 2.8 min on 4 vCPUs (AMD EPYC).", "VASP, LAK single point with band energies (16 atoms, 45 k-points, bands at 47 k-points): 4.6 min on 4 vCPUs (AMD EPYC).", "Together these used 48 vCPU-minutes."]}}